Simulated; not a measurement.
{"formula": "AgMg2Nb2O8", "space_group": "P-1", "property": "band gap and magnetic moments under pressure", "method": {"name": "r²SCAN, from cells of slightly less and more volume with the shape and atoms relaxed, at 0 K", "program": "dft", "known_error": "In our tests of r²SCAN on nine mostly stiff crystals without moments, the gap's dE/d ln V was on average 1.0 eV from the measured one and its dE/dP 7 meV per GPa, though a soft crystal's error per GPa can be many times that, and those tests say nothing of a magnet's slopes."}, "notes": ["The remaining notes are on the crystal's structure and ground state.", "r²SCAN can choose the wrong magnetic order, or give one to a crystal that really has none."], "caution": "Some of these results are doubtful; see the notes after them.", "structure": {"cell": {"a": 5.154, "b": 6.081, "c": 10.176, "alpha": 103.83, "beta": 91.02, "gamma": 90.75}, "sites": [["Ag", "2i", 0.249, 0.3392, 0.5014], ["Mg", "2i", 0.2481, 0.5891, 0.9565], ["Mg", "2i", 0.2542, 0.1295, 0.0398], ["Nb", "2i", 0.2345, 0.9722, 0.7426], ["Nb", "2i", 0.2641, 0.6952, 0.2543], ["O", "2i", 0.05, 0.9057, 0.1209], ["O", "2i", 0.0635, 0.2125, 0.6588], ["O", "2i", 0.0779, 0.7327, 0.6286], ["O", "2i", 0.1205, 0.444, 0.1133], ["O", "2i", 0.3782, 0.8485, 0.8866], ["O", "2i", 0.4158, 0.5403, 0.3708], ["O", "2i", 0.4439, -0.0116, 0.3406], ["O", "2i", 0.4537, 0.3053, 0.8837]], "relaxed_in": "r²SCAN", "starting_structure": "a calculated one from the Materials Project"}, "values": {"gap_slope_with_pressure_meV_per_GPa": 7.5, "gap_slope_with_log_volume_eV": -0.87, "least_direct_gap_slope_with_log_volume_eV": -0.82, "log_moment_slope_with_log_volume": 0.12, "hydrostatic_bulk_modulus_GPa": 116}, "ground_state": {"method": "r²SCAN", "program": "dft", "energy_above_hull_meV_per_atom": 69, "band_gap_eV": 0.77, "magnetic_order": "antiferromagnetic"}, "notes_on_the_results": {"notes": ["With 2% less and more volume (steps of 0.02 in ln V), and the shape and atoms relaxed, in the same magnetic order, the pressure changes by +2.48 and −2.15 GPa, which is a bulk modulus of 116 GPa. Each 1% of volume changes a by 0.24%, b by 0.35% and c by 0.32%, and the angles too.", "The r²SCAN gap changes by +14 meV when squeezed and by −21 meV when stretched, so dE/d ln V is −0.87 eV and dE/dP is 7.5 meV per GPa.", "The least direct gap changes by +13 meV when squeezed and by −20 meV when stretched, so its dE/d ln V is −0.82 eV and its dE/dP is 7.1 meV per GPa.", "The integral of the spin density's size, which is 0.08 μB per atom, changes by −0.28% when squeezed and by +0.20% when stretched, so d ln m/d ln V is 0.12.", "A slope of under 1 eV in the volume is within the method's error, so even its sign is unsure.", "The remaining notes are on the crystal's structure and ground state.", "Without a U, the gap in r²SCAN of a compound with moments on an open d shell can be several times too narrow."]}, "run_times": {"this_property": ["r²SCAN relaxation in a fixed cell, 9 runs (52 atoms, 60 k-points, spin-polarised): from 80 s to 3.0 min (both of those: 6 steps) on 16 vCPUs (AMD EPYC), summing to 16 min.", "r²SCAN single point with band energies, 3 runs (52 atoms, 60 k-points, spin-polarised): from 43 s (bands at 41 k-points) to 73 s (bands at 54 k-points) on 16 vCPUs (AMD EPYC), summing to 3.1 min.", "Together these used 5.2 vCPU-hours."]}}